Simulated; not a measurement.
{"formula": "Cu2AsO5", "space_group": "Cmcm", "property": "altermagnetism and spin splitting", "method": {"name": "r²SCAN", "program": "dft", "known_error": "Its classing of a given order agreed with a second analysis for all 137 antiferromagnets in our tests, so it is as sure as the calculated order and structure."}, "notes": ["These values belong to the calculated collinear order, which may well not be the real one, and another order would have others.", "The remaining notes are on the crystal's structure and ground state.", "r²SCAN can choose the wrong magnetic order, or give one to a crystal that really has none."], "caution": "The crystal's structure or ground state is in some doubt; see the notes after the results.", "structure": {"cell": {"a": 3.804, "b": 9.699, "c": 9.286}, "sites": [["Cu", "8f", 0, 0.1436, 0.077], ["As", "4c", 0, 0.8116, 0.25], ["O", "4c", 0, 0.2643, 0.25], ["O", "8f", 0, 0.064, 0.6146], ["O", "8f", 0, 0.3192, 0.6018]], "relaxed_in": "r²SCAN", "starting_structure": "a calculated one from the Alexandria database"}, "values": {"is_altermagnet": false, "largest_spin_moment_within_a_sphere_μB": 0.77, "best_other_order_less_best_altermagnet_meV_per_magnetic_atom": -41}, "ground_state": {"method": "r²SCAN", "program": "dft", "energy_above_hull_meV_per_atom": 113, "magnetic_order": "antiferromagnetic"}, "notes_on_the_results": {"notes": ["In the calculated order, spins are parallel out to 3.13 Å, and opposed in half of the Cu–Cu pairs at 3.15 Å and in all at 3.21 Å. The real crystal's pattern can be another.", "It isn't an altermagnet, since a translation takes one spin's atoms to the other's, which makes the two spins' bands the same at every k-point. Of the orders that were searched, the best altermagnet lies 41 meV per Cu higher. That compares the best order of each sort on the structure and k-points of the search's rougher runs, and so leaves out what each gains by relaxing.", "The remaining notes are on the crystal's structure and ground state.", "Another structure of this formula, one from the Materials Project in space group P2_1/c, lies 75 meV per atom below the crystal.", "Without a U, the gap in r²SCAN of a compound with moments on an open d shell can be several times too narrow."]}}